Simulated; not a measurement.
{"formula": "CaNi3P2", "space_group": "C2/m", "property": "electric field gradients and quadrupole couplings", "method": {"name": "r²SCAN", "program": "our DFT code", "known_error": "In our tests on 74 crystals, 83 quadrupole couplings of various elements lay typically 10% from the measured ones, and within 25% four times in five, though small ones can be far off."}, "notes": ["The gradients are for atoms at rest. Vzz is the tensor's principal value of largest size. A coupling is the size of eQVzz/h, for the isotope's tabulated quadrupole moment Q (Stone, IAEA, INDC(NDS)-0833, 2021). A site's number counts its element's sites in the structure's order."], "caution": "Some of these results are doubtful; see the notes after them.", "values": {"sites": {"Ca": {"Vzz_1e21_V_per_m2": -1.09, "asymmetry": 0.15, "Vzz_axis": "at 62° to its shortest bond (to P)", "isotope": "43Ca", "quadrupole_coupling_size_MHz": 1.07, "highest_NQR_line_MHz": 0.229}, "Ni1": {"Vzz_1e21_V_per_m2": -2.77, "asymmetry": 0.33, "isotope": "61Ni", "quadrupole_coupling_size_MHz": 10.8, "highest_NQR_line_MHz": 5.52}, "Ni2": {"Vzz_1e21_V_per_m2": 0.67, "asymmetry": 0.41, "isotope": "61Ni", "quadrupole_coupling_size_MHz": 2.61, "highest_NQR_line_MHz": 1.34}, "Ni3": {"Vzz_1e21_V_per_m2": -2.16, "asymmetry": 0.67, "isotope": "61Ni", "quadrupole_coupling_size_MHz": 8.46, "highest_NQR_line_MHz": 4.54}, "P1": {"Vzz_1e21_V_per_m2": -2.03, "asymmetry": 0.22}, "P2": {"Vzz_1e21_V_per_m2": 6.21, "asymmetry": 0.02}}}, "structure": {"cell": {"a": 14.142, "b": 3.69, "c": 6.883, "beta": 113.75}, "sites": [["Ca", "4i", 0.1557, 0, 0.0659], ["Ni", "4i", 0.0434, 0, 0.3631], ["Ni", "4i", 0.3177, 0, 0.5662], ["Ni", "4i", 0.4081, 0, 0.3295], ["P", "4i", 0.1847, 0, 0.663], ["P", "4i", 0.4807, 0, 0.8217]], "relaxed_in": "r²SCAN", "starting_structure": "a calculated one from the Alexandria database"}, "ground_state": {"method": "r²SCAN", "program": "our DFT code", "energy_above_hull_meV_per_atom": 36, "magnetic_order": "none"}, "notes_on_the_results": {"notes": ["The gradient at Ni1, Ni2 and Ni3 is less sure than the known error says. In our repeats of gradients over 0.3 × 10²¹ V/m² that passed our other checks, our DFT code's and VASP's sizes differed by over a quarter at 17 of 48 sites of Ni and 12 of 44 of Ir, against 4% of all others.", "At Ni1, Ni2, Ni3, P1 and P2, a coarser mesh of k-points may change the gradient by up to a quarter, or by 0.04 × 10²¹ V/m² where it is small.", "The remaining notes are on the crystal's structure and ground state.", "Another structure of this formula, one from Alexandria in space group C2/m too but with its atoms arranged differently, lies 26 meV per atom below the crystal."]}, "run_times": {"this_property": ["Our DFT code, r²SCAN single point with electric field gradients, 2 runs (12 atoms): 13 s (588 k-points) and 17 s (1,296 k-points) on 16 vCPUs (AMD EPYC)."]}}